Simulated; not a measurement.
{"formula": "SiSe2", "space_group": "Ibam", "property": "orbital make-up of the electronic states", "method": {"name": "r²SCAN+rVV10, with Löwdin's projections of the states", "program": "our DFT code", "known_error": "In our tests on 61 crystals, our DFT code and VASP agreed within 0.05 eV on a centre and 1 point on a share nine times in ten, but another choice of orbitals often changes a share by 10 to 60% of itself, and typically moves a centre by 0.1 eV, or by 0.3 for an early metal's d and 0.7 for a metal's p."}, "notes": ["Our DFT code projects the states on free atoms' orbitals, made orthogonal by Löwdin's method, and our own script averages over energy, so counts and shares are approximate.", "A shell's centre is the mean energy of the middle 80% of its filled states, over all its element's atoms, and its marks are the means around their 10% and 90% points. Its count includes its share of the bonds, so a formally empty shell has one too.", "Energies are from the valence-band top, and states are counted down to −17 eV. A shell may have gaps between its marks, so its centre is a mean and needn't be a level. Weight in a distant band can pull a mark far out, and the centre too.", "The shares of the highest filled and the lowest empty state are means over any states that are degenerate with them. Those within 0.3 eV can differ, since a flatter band nearby can outweigh that state.", "These states are calculated without spin–orbit coupling, which would split Se 4p.", "The remaining notes are on the crystal's structure and ground state.", "A real form can lie above another if it is made at high pressure or temperature. DFT can also misrank two forms, as r²SCAN puts rutile above anatase, and hcp Co above bcc.", "The gap in r²SCAN+rVV10 is typically 20 to 30% too narrow, by our tests."], "caution": "Some of these results are doubtful; see the notes after them.", "values": {"filled_shells": {"Si 3p": {"electrons_per_atom": 2.2, "centre_eV": null, "lower_mark_eV": null, "upper_mark_eV": -2.2}, "Se 4p": {"electrons_per_atom": 4.4, "centre_eV": -2.46, "lower_mark_eV": -5.9, "upper_mark_eV": -0.6}}, "shares_within_0.3_eV_of_the_valence_band_top_percent": {"Se 4p": 99, "the rest": 1}, "shares_within_0.3_eV_of_the_conduction_band_bottom_percent": {"Se 4p": 51, "Si 3p": 6, "the rest": 43}, "shares_of_the_highest_filled_state_percent": {"Se 4p": 99, "the rest": 1}, "shares_of_the_lowest_empty_state_percent": {"Se 4p": 55, "the rest": 45}}, "structure": {"cell": {"a": 5.998, "b": 9.571, "c": 5.849}, "sites": [["Si", "4a", 0, 0, 0.25], ["Se", "8j", 0.2146, 0.1244, 0]], "relaxed_in": "r²SCAN+rVV10", "starting_structure": "a measured one from the Crystallography Open Database"}, "ground_state": {"method": "r²SCAN+rVV10", "program": "our DFT code", "energy_above_hull_meV_per_atom": 15, "magnetic_order": "none"}, "notes_on_the_results": {"notes": ["Part of Si 3p lies far down, among the s bands, which pull its lower mark down to −13.3 eV, and can pull its centre too, which comes out at −6.01 eV, so neither is given as a value.", "The rest of the states lies in shells that aren't named, such as most elements' outer s, or in no orbital, as between the atoms. At the conduction-band bottom it is so large that the named shells are a poor description.", "The remaining notes are on the crystal's structure and ground state.", "The crystal lies 15 meV per atom above another structure of this formula, one built by analogy with a form of SiS₂, in space group P2_1/c, whose strongest bonds, judged by their lengths, form layers."]}, "run_times": {"this_property": ["Our DFT code, r²SCAN+rVV10 single point with density of states (6 atoms, 6×6×6 k-mesh, 12×12×12 k-mesh for the density of states): 16 s on 16 vCPUs (AMD EPYC)."]}}